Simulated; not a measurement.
{"formula": "NiRh4Zn2Sn", "space_group": "P4/mmm", "property": "plasma frequency and Fermi velocity", "method": {"name": "r²SCAN", "program": "The DFT code and BoltzTraP2 26.3.1", "known_error": "In our tests on 28 metals, its plasma frequencies missed the measured ones by 13% in the median and were mostly too high, most of all in the magnets Fe and FeSn, at 1.7 and 2.6 times the measured."}, "notes": ["BoltzTraP2 interpolated the bands from 180 irreducible k-points. The sums over the Fermi surface are at 300 K, without spin–orbit coupling. The plasma frequency is Drude's, unscreened. All electrons are taken to have one mean free path λ, which isn't calculated. Correlations that make electrons heavier are left out.", "These are the figures of the magnetic order that is given, and can change much with that order.", "The remaining notes are on the crystal's structure and ground state.", "r²SCAN can give a metal moments that are too large, or that the real one lacks, and can choose the wrong order."], "values": {"plasma_frequency_eV": 3.99, "rms_fermi_velocity_1e5_m_per_s": 6.44, "resistivity_times_mean_free_path_1e-16_ohm_m2": 22.7, "lowest_plasma_frequency_eV": 3.84, "highest_plasma_frequency_eV": 4.06, "resistivity_times_mean_free_path_along_best_axis_1e-16_ohm_m2": 20.9, "resistivity_times_mean_free_path_along_worst_axis_1e-16_ohm_m2": 27.4, "spin_polarisation_of_current_percent": 51}, "structure": {"cell": {"a": 4.287, "c": 6.048}, "sites": [["Ni", "1a", 0, 0, 0], ["Rh", "4i", 0, 0.5, 0.2403], ["Zn", "1b", 0, 0, 0.5], ["Zn", "1c", 0.5, 0.5, 0], ["Sn", "1d", 0.5, 0.5, 0.5]], "relaxed_in": "r²SCAN", "starting_structure": "a calculated one from the Open Quantum Materials Database"}, "ground_state": {"method": "r²SCAN", "program": "dft", "energy_above_hull_meV_per_atom": 42, "magnetic_order": "ferromagnetic"}, "notes_on_the_results": {"notes": ["The plasma frequency is 4.06 eV in the ab plane and 3.84 along c, with a root mean square of 3.99.", "The resistivity times λ is 20.9 × 10⁻¹⁶ Ω m² in the ab plane and 27.4 along c, with a harmonic mean of 22.7.", "The mean plasma frequency is 3.47 eV for the majority spin and 1.96 eV for the minority spin, which add in squares. In these sums the two spins have 0.08 and 0.12 states per eV and atom, with root-mean-square velocities of 8.91 and 4.09 × 10⁵ m/s. With one relaxation time, the current's spin polarisation is 51%, in favour of the majority spin."]}, "run_times": {"this_property": ["r²SCAN single point with band energies, 3 runs (8 atoms, 784 k-points, spin-polarised): from 13 s (bands at 75 k-points) to 22 s (bands at 320 k-points) on 16 vCPUs (AMD EPYC), summing to 51 s.", "BoltzTraP2, band interpolation and Boltzmann transport, 2 runs (8 atoms, 15 bands): 24 s (75 irreducible k-points) and 28 s (180 irreducible k-points) on 4 vCPUs (AMD EPYC).", "Together these used 17 vCPU-minutes."]}}